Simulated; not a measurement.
{"material": "amorphous SiO₂/largely crystalline HfO₂ with an oxide layer of 50% Be and 50% Nb, at 10.9×10¹⁴ cations/cm²", "family": "thinner and thicker dipole layers between amorphous silica and largely crystalline hafnia", "design": {"dopant": "Nb", "codopant": "Be", "share": 50, "cations": 12}, "added_cations_1e14_per_cm2": {"Be": 5.44, "Nb": 5.44}, "method": "Learned potentials made this structure. NEP89 quenched the two films, and PET-MAD relaxed them, and then, with every mass set to 25 u, melted the middle of the stack at 5000 K, held it at 3200 K for 4.5 ps, cooled it to 1400 K in 9 ps and then to 100 K, and relaxed it. r²SCAN at 500 eV (PAW, Γ point, dipole correction) then relaxed it for up to 12 steps, towards 0.12 eV/Å. Atoms tagged 0 stayed where the potentials put them, and those tagged 2 moved as one body. The undoped stacks' and crystalline oxides' values were calculated beforehand in the DFT code, with the same PAW files. A threshold shift is the vacuum step of a blank, which is the same stack with a layer of HfO₂, less this stack's. The blank's layer has as many cations as this one. What HSE06 adds to the blank is taken from a blank with eight. No cell was tested for whether bonds still join the silica to the hafnia.", "check_against_measurements": "At this dose the method failed its check. With La, Al and Y, mean shifts from the blank were 0.37 V off, where predicting no shift gives 0.29, though the three came out in the measured order. From the stack with no layer, which wasn't the check's zero, they were 0.20 V off. The measured values were interpolated or scaled from other doses, and the other elements and quantities are unchecked at this one. No measured shift was compared for Be. No measured shift was compared for Nb.", "limits": "There is no silicon channel, gate metal or fixed charge, and the layer was put at the interface by hand. The potentials have no explicit long-range electrostatics. PET-MAD's energies favour large dipoles more than r²SCAN's do, so it probably exaggerates differences between layers. The slab's free faces can set its gap. The melt's height is fixed by an assumed volume for each oxide, which the added thickness mostly repeats.", "note": "This is one small glass. Its step scatters from glass to glass by 0.6 to 1.2 V, depending on the layer, so only the mean of many is a prediction. A state's shares are as the DFT code divides it among the atoms, and another division would give other shares.", "zero_of_the_shifts": "The blank only adds HfO₂ to HfO₂, which should shift nothing, yet its vacuum step lies 0.41 ± 0.05 V from that of the stack with no layer, for an unknown cause. So the zero of these shifts is unsure by about that much, and those from the blank were mostly more negative than the measured ones. This layer's mean shift is negative from the blank and positive from the stack with no layer, so the calculation doesn't show which way it moves a threshold.", "threshold_shift_of_all_cells_V": {"mean": -0.128, "standard_error": 0.07, "cells": 126, "mean_from_the_stack_with_no_layer": 0.292}, "r2SCAN": {"vacuum_step_hafnia_less_silica_eV": -2.016, "slab_gap_eV": 2.758, "highest_filled_state_shares": {"Si": 0.02, "O": 0.94, "Hf": 0.02, "Nb": 0.01, "Be": 0.01}, "lowest_empty_state_shares": {"Si": 0.0, "O": 0.32, "Hf": 0.03, "Nb": 0.64, "Be": 0.0}, "threshold_shift_V": -0.211, "largest_force_left_eV_per_angstrom": 0.102, "dopants": {"Be": {"effective_coordination_number": 3.29, "oxygen_bond_angstrom": 1.594, "share_of_its_oxygens_on_Si": 0.38, "share_of_its_oxygens_on_Hf": 0.56}, "Nb": {"effective_coordination_number": 4.25, "oxygen_bond_angstrom": 1.886, "share_of_its_oxygens_on_Si": 0.13, "share_of_its_oxygens_on_Hf": 0.65}}, "Si_O_Si_bridges": 44, "oxygens_on_one_Si": 9, "O_O_bonds": 0}, "structure_from_the_learned_potentials": {"cell_angstrom": [10.5, 10.5, 30.0], "elements": "Si O O O O O O Si O Si O O Si O Si Si O O O O O O O Si O Si Si Si O Si O O Si O Si O O O Si Si O O O O O O Si Si O O O O O O Si Si O O O O O Si Si O O O O Si O Si O Si O Hf Hf O Hf Hf Hf O O Hf Hf O O Hf Hf O Hf O O O O O O O Hf O Hf Hf O O O Hf O O O O O O Hf O O Hf O O O Hf O O O Hf O O O Hf O Hf O O O O O O O Hf Hf O Hf Hf O O O O O O Nb O O O Be O Nb Nb O O O Be O Be O O O O Be Nb O O Be O Nb O Be O O Nb O", "tags": "000101010101000101100110101010011100000101101001111000110010110010111110122221212221221211212122211112212211221111111222222112211121212112212111111111111111111111111111111111111", "positions_angstrom": [[4.192, 7.309, 6.386], [10.113, 2.678, 7.062], [5.676, 0.878, 5.264], [0.248, 3.487, 17.147], [7.445, 2.252, 6.77], [4.334, 4.588, 12.204], [2.158, 2.069, 6.541], [5.189, 8.433, 12.04], [2.629, 6.923, 6.159], [1.616, 2.117, 12.624], [1.363, 6.406, 8.487], [2.364, 5.339, 10.676], [7.486, 5.762, 8.72], [6.693, 7.176, 8.607], [5.198, 10.013, 6.083], [8.265, 0.344, 9.918], [8.448, 8.192, 6.52], [7.694, 5.082, 10.149], [8.49, 6.494, 12.154], [10.499, 6.681, 6.119], [5.989, 3.708, 5.396], [3.924, 3.365, 9.938], [1.196, 7.594, 11.014], [3.377, 1.341, 7.336], [8.361, 7.25, 14.628], [1.363, 6.176, 6.859], [9.977, 0.263, 12.646], [5.959, 2.256, 6.146], [4.82, 10.024, 12.198], [1.162, 3.162, 7.222], [6.44, 9.789, 7.104], [8.806, 3.874, 12.17], [1.139, 6.219, 10.1], [9.341, 0.321, 11.145], [8.837, 1.728, 7.367], [5.156, 6.067, 6.027], [8.263, 9.516, 8.923], [6.666, 4.734, 7.766], [5.213, 7.354, 9.224], [9.375, 3.216, 13.559], [4.788, 8.552, 5.48], [5.261, 2.136, 12.007], [4.818, 5.89, 9.859], [4.737, 2.256, 7.246], [6.765, 0.52, 10.528], [1.644, 3.34, 8.778], [6.424, 5.077, 6.172], [5.929, 0.668, 11.907], [9.29, 1.451, 13.603], [3.017, 2.484, 13.353], [1.066, 0.596, 12.805], [8.926, 6.031, 8.037], [8.643, 1.626, 8.974], [3.774, 10.405, 6.752], [4.452, 3.117, 12.971], [8.867, 5.207, 11.268], [4.245, 7.67, 7.984], [7.83, 5.786, 5.672], [5.218, 8.405, 10.401], [1.404, 4.589, 6.536], [0.4, 6.182, 13.42], [7.473, 6.938, 13.355], [8.938, 6.659, 6.526], [8.978, 0.225, 6.754], [9.954, 9.183, 13.045], [2.813, 1.052, 8.834], [10.266, 5.452, 10.484], [2.603, 2.44, 9.689], [1.872, 2.153, 11.048], [3.882, 4.843, 10.622], [6.66, 8.208, 12.716], [8.029, 9.513, 7.312], [2.274, 10.453, 19.833], [9.571, 1.538, 24.309], [4.323, 9.371, 23.208], [0.824, 7.932, 24.733], [6.072, 1.536, 24.31], [9.569, 0.15, 20.568], [9.571, 6.787, 24.308], [4.37, 9.282, 21.087], [2.573, 8.254, 22.916], [7.821, 9.374, 23.211], [2.572, 6.784, 24.305], [8.776, 5.806, 17.27], [0.819, 5.491, 24.675], [0.822, 4.12, 23.207], [9.607, 3.735, 20.282], [7.817, 5.494, 24.682], [2.877, 8.443, 19.647], [0.378, 9.294, 21.134], [7.823, 2.686, 24.735], [8.436, 9.898, 15.219], [6.072, 3.006, 22.92], [4.341, 9.326, 18.491], [7.823, 7.935, 24.736], [4.321, 7.932, 24.734], [7.82, 4.124, 23.21], [1.076, 6.088, 16.043], [2.926, 7.27, 15.928], [6.091, 9.647, 20.147], [7.916, 9.471, 21.096], [2.572, 3.004, 22.914], [4.32, 2.683, 24.734], [0.064, 6.769, 17.758], [7.817, 0.244, 24.684], [9.56, 0.284, 22.724], [8.177, 1.871, 16.526], [3.207, 3.627, 16.292], [0.824, 2.682, 24.733], [2.567, 0.28, 22.723], [2.558, 5.43, 20.585], [7.893, 6.778, 21.179], [4.799, 7.024, 17.022], [5.972, 3.09, 20.33], [9.19, 0.137, 18.551], [1.464, 7.085, 20.553], [5.969, 2.498, 18.454], [0.822, 9.37, 23.207], [9.571, 8.258, 22.92], [6.067, 0.283, 22.724], [0.819, 0.241, 24.677], [4.322, 4.121, 23.207], [2.568, 5.53, 22.722], [4.337, 1.712, 20.767], [6.269, 5.088, 19.174], [6.072, 6.784, 24.309], [6.066, 5.533, 22.722], [6.04, 6.322, 20.694], [4.445, 4.358, 21.053], [9.684, 8.157, 19.115], [4.322, 0.241, 24.679], [2.097, 5.25, 18.576], [6.073, 8.257, 22.92], [6.553, 10.322, 18.269], [9.56, 5.534, 22.723], [6.645, 6.267, 17.472], [8.683, 3.916, 16.483], [9.572, 3.008, 22.92], [2.572, 1.534, 24.307], [9.752, 7.263, 20.87], [4.322, 5.49, 24.678], [9.952, 5.606, 19.604], [7.748, 3.924, 21.114], [1.007, 4.176, 21.128], [0.511, 3.151, 13.104], [3.94, 9.02, 15.731], [7.474, 0.837, 14.899], [4.248, 7.299, 12.63], [2.006, 8.139, 14.247], [5.131, 3.528, 14.391], [6.574, 4.335, 14.589], [6.368, 7.834, 19.382], [1.978, 3.665, 17.633], [7.538, 1.451, 18.3], [2.45, 2.545, 19.077], [9.828, 4.312, 14.83], [6.742, 4.715, 16.192], [8.486, 8.338, 15.719], [6.348, 5.742, 13.682], [9.434, 9.197, 17.982], [9.756, 8.334, 16.738], [0.185, 1.837, 20.557], [2.03, 7.822, 17.84], [4.015, 6.837, 20.247], [0.318, 5.514, 14.801], [5.352, 9.115, 16.898], [5.96, 0.225, 15.807], [6.96, 0.58, 13.121], [4.059, 4.34, 15.261], [7.812, 3.18, 14.44], [2.503, 1.483, 20.681], [8.674, 3.175, 18.596], [4.698, 6.06, 13.439], [7.437, 1.402, 20.278], [7.053, 8.143, 16.679], [0.821, 7.845, 12.91], [3.809, 5.773, 14.781]]}, "structure_after_r2SCAN": {"cell_angstrom": [10.5, 10.5, 30.0], "elements": "Si O O O O O O Si O Si O O Si O Si Si O O O O O O O Si O Si Si Si O Si O O Si O Si O O O Si Si O O O O O O Si Si O O O O O O Si Si O O O O O Si Si O O O O Si O Si O Si O Hf Hf O Hf Hf Hf O O Hf Hf O O Hf Hf O Hf O O O O O O O Hf O Hf Hf O O O Hf O O O O O O Hf O O Hf O O O Hf O O O Hf O O O Hf O Hf O O O O O O O Hf Hf O Hf Hf O O O O O O Nb O O O Be O Nb Nb O O O Be O Be O O O O Be Nb O O Be O Nb O Be O O Nb O", "tags": "000101010101000101100110101010011100000101101001111000110010110010111110122221212221221211212122211112212211221111111222222112211121212112212111111111111111111111111111111111111", "positions_angstrom": [[4.192, 7.309, 6.386], [10.113, 2.678, 7.062], [5.676, 0.878, 5.264], [0.255, 3.436, 17.094], [7.445, 2.252, 6.77], [4.339, 4.571, 12.189], [2.158, 2.069, 6.541], [5.2, 8.425, 12.029], [2.629, 6.923, 6.159], [1.641, 2.104, 12.62], [1.363, 6.406, 8.487], [2.373, 5.322, 10.67], [7.486, 5.762, 8.72], [6.693, 7.176, 8.607], [5.198, 10.013, 6.083], [8.273, 0.34, 9.913], [8.448, 8.192, 6.52], [7.699, 5.08, 10.148], [8.514, 6.474, 12.15], [10.499, 6.681, 6.119], [5.989, 3.708, 5.396], [3.938, 3.364, 9.912], [1.224, 7.585, 11.012], [3.377, 1.341, 7.336], [8.351, 7.239, 14.625], [1.363, 6.176, 6.859], [10.0, 0.246, 12.628], [5.959, 2.256, 6.146], [4.825, 10.013, 12.201], [1.162, 3.162, 7.222], [6.44, 9.789, 7.104], [8.84, 3.853, 12.145], [1.154, 6.211, 10.097], [9.358, 0.308, 11.133], [8.837, 1.728, 7.367], [5.156, 6.067, 6.027], [8.263, 9.516, 8.923], [6.666, 4.734, 7.766], [5.213, 7.354, 9.224], [9.398, 3.201, 13.539], [4.788, 8.552, 5.48], [5.266, 2.126, 11.982], [4.828, 5.89, 9.865], [4.737, 2.256, 7.246], [6.78, 0.504, 10.54], [1.644, 3.34, 8.778], [6.424, 5.077, 6.172], [5.931, 0.657, 11.905], [9.309, 1.431, 13.585], [3.042, 2.459, 13.357], [1.092, 0.581, 12.779], [8.926, 6.031, 8.037], [8.643, 1.626, 8.974], [3.774, 10.405, 6.752], [4.466, 3.104, 12.952], [8.886, 5.193, 11.253], [4.245, 7.67, 7.984], [7.83, 5.786, 5.672], [5.211, 8.411, 10.395], [1.404, 4.589, 6.536], [0.414, 6.195, 13.42], [7.49, 6.924, 13.336], [8.938, 6.659, 6.526], [8.978, 0.225, 6.754], [9.985, 9.172, 13.045], [2.813, 1.052, 8.834], [10.282, 5.446, 10.475], [2.613, 2.444, 9.68], [1.893, 2.173, 11.048], [3.891, 4.833, 10.608], [6.677, 8.191, 12.688], [8.029, 9.513, 7.312], [2.267, 10.476, 19.809], [9.57, 1.528, 24.292], [4.322, 9.361, 23.191], [0.823, 7.922, 24.715], [6.07, 1.526, 24.292], [9.578, 0.12, 20.534], [9.57, 6.777, 24.291], [4.357, 9.274, 21.083], [2.572, 8.245, 22.898], [7.819, 9.364, 23.194], [2.571, 6.774, 24.288], [8.806, 5.77, 17.261], [0.817, 5.482, 24.657], [0.821, 4.111, 23.189], [9.6, 3.718, 20.268], [7.816, 5.484, 24.664], [2.863, 8.443, 19.652], [0.394, 9.285, 21.12], [7.822, 2.676, 24.718], [8.469, 9.875, 15.209], [6.071, 2.997, 22.902], [4.342, 9.302, 18.505], [7.822, 7.925, 24.718], [4.32, 7.922, 24.717], [7.819, 4.114, 23.192], [1.112, 6.03, 16.047], [2.964, 7.264, 15.923], [6.091, 9.629, 20.158], [7.938, 9.446, 21.08], [2.571, 2.994, 22.897], [4.318, 2.673, 24.716], [0.094, 6.746, 17.765], [7.816, 0.235, 24.666], [9.559, 0.275, 22.707], [8.206, 1.856, 16.516], [3.266, 3.638, 16.292], [0.823, 2.673, 24.716], [2.566, 0.27, 22.706], [2.551, 5.418, 20.561], [7.873, 6.752, 21.185], [4.836, 7.005, 17.014], [5.975, 3.065, 20.296], [9.19, 0.106, 18.521], [1.448, 7.058, 20.531], [5.969, 2.465, 18.426], [0.821, 9.361, 23.19], [9.569, 8.249, 22.903], [6.066, 0.274, 22.706], [0.817, 0.232, 24.659], [4.32, 4.112, 23.189], [2.567, 5.52, 22.705], [4.328, 1.725, 20.743], [6.285, 5.063, 19.146], [6.071, 6.774, 24.291], [6.065, 5.523, 22.705], [6.022, 6.286, 20.667], [4.463, 4.365, 21.032], [9.693, 8.145, 19.108], [4.321, 0.231, 24.662], [2.038, 5.246, 18.558], [6.072, 8.247, 22.903], [6.556, 10.285, 18.296], [9.558, 5.524, 22.706], [6.685, 6.234, 17.447], [8.718, 3.893, 16.453], [9.57, 2.998, 22.903], [2.571, 1.525, 24.289], [9.718, 7.248, 20.862], [4.32, 5.48, 24.661], [9.925, 5.582, 19.612], [7.743, 3.907, 21.096], [1.016, 4.151, 21.116], [0.539, 3.131, 13.119], [3.975, 9.016, 15.749], [7.511, 0.818, 14.897], [4.262, 7.294, 12.629], [2.044, 8.13, 14.252], [5.162, 3.513, 14.366], [6.6, 4.32, 14.562], [6.359, 7.818, 19.406], [1.979, 3.68, 17.573], [7.538, 1.422, 18.27], [2.433, 2.584, 19.059], [9.845, 4.313, 14.808], [6.758, 4.694, 16.17], [8.519, 8.32, 15.71], [6.367, 5.727, 13.66], [9.45, 9.166, 17.963], [9.79, 8.302, 16.725], [0.166, 1.821, 20.539], [2.047, 7.809, 17.829], [3.997, 6.829, 20.213], [0.352, 5.499, 14.789], [5.384, 9.093, 16.923], [6.021, 0.215, 15.845], [6.94, 0.577, 13.14], [4.105, 4.335, 15.243], [7.84, 3.166, 14.424], [2.489, 1.513, 20.638], [8.685, 3.139, 18.585], [4.721, 6.06, 13.434], [7.431, 1.387, 20.254], [7.096, 8.139, 16.714], [0.864, 7.844, 12.904], [3.845, 5.769, 14.773]]}, "run_times": ["melt and quench of 2 cells with the learned potential PET-MAD, 64 runs (177 atoms): 2,100 to 5,420 s each on 4 vCPUs (AMD EPYC, Intel Xeon).", "r²SCAN relaxation, 127 runs (177 atoms): 115 to 738 s each on 16 vCPUs (AMD EPYC, Intel Xeon).", "HSE06 single point, 4 runs (177 atoms): 435 to 541 s each on 16 vCPUs (AMD EPYC)."]}